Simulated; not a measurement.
{"formula": "Ni4CoO8", "space_group": "C2/m", "property": "Bader charges", "method": {"name": "r²SCAN+U (U = 2.4 eV on Ni and 2.3 eV on Co), with Bader's analysis of the density", "program": "our DFT code", "known_error": "In our tests on over 100 crystals, our DFT code's and VASP's mean charges of an element differed by 0.01 e in the median, and by about 0.3 e at most, in perchlorates, where our DFT code's match a calculation with all the electrons."}, "notes": ["Sites are numbered by element in the order of the structure's list, and are given only where an element's atoms differ by 0.05 e or more.", "A Bader charge is not an oxidation state: in a salt it's usually smaller, and in an alloy it also counts how the atoms share the space.", "Our own script averages the atoms' charges, and gives any maximum of the density on a bond between two like atoms of a non-metal or metalloid to those atoms.", "Electrons between the atoms, as in an electride, count as an atom's unless the density has a maximum there.", "The remaining notes are on the crystal's structure and ground state.", "r²SCAN+U can choose the wrong magnetic order, or give one to a crystal that really has none."], "caution": "The crystal's structure or ground state is in some doubt; see the notes after the results.", "structure": {"cell": {"a": 9.774, "b": 5.6, "c": 5.719, "beta": 124.12}, "sites": [["Ni", "2a", 0, 0, 0], ["Ni", "2d", 0, 0.5, 0.5], ["Ni", "4e", 0.25, 0.25, 0], ["Co", "2b", 0, 0.5, 0], ["O", "4i", 0.2489, 0, 0.2135], ["O", "4i", 0.2655, 0, 0.7981], ["O", "8j", 0.0208, 0.2637, 0.7876]], "relaxed_in": "r²SCAN+U (U = 2.4 eV on Ni and 2.3 eV on Co)", "starting_structure": "a calculated one from the Materials Project"}, "values": {"mean_charges_e": {"Ni": 1.48, "Co": 1.49, "O": -0.93}, "charges_of_unlike_sites_e": {"Ni1": 1.45, "Ni2": 1.44, "Ni3": 1.52, "O1": -0.93, "O2": -0.84, "O3": -0.97}, "mean_basin_volumes_Å3": {"Ni": 7.5, "Co": 7.0, "O": 11.6}}, "ground_state": {"method": "r²SCAN+U", "program": "our DFT code", "energy_above_hull_meV_per_atom": 75, "magnetic_order": "ferromagnetic"}, "notes_on_the_results": {"notes": ["The remaining notes are on the crystal's structure and ground state.", "The crystal comes out as a metal with its U, which suits insulators: a U favours moments, and an order of charges or orbitals that would open a gap can be missed."]}, "run_times": {"this_property": ["Our DFT code, r²SCAN+U single point with Bader charges (13 atoms, 700 k-points, spin-polarised): 61 s on 16 vCPUs (AMD EPYC)."]}}